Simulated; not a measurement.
{"formula": "Cu2CdSiSe3S", "space_group": "Cm", "property": "point defect", "of": {"defect": "N on Se's site", "site": ["Se", "4b", 0.1274, 0.2235, 0.7484]}, "method": {"name": "HSE06 supercell at one k-point, with the atoms held where r²SCAN left them after a search in PBEsol, and corrected for its size", "program": "VASP 6.6.1, with our DFT code for the band gap and the permittivities, our DFT code for the step to the valence-band top, and pydefect 0.10.1 for the correction", "known_error": "Only two deep acceptors' levels were checked, which were 0.06 and 0.13 eV deeper than measured; it binds localised holes less deeply than our study in r²SCAN, by up to 2 eV in the widest gaps. Any check of this hybrid's levels against measurement, here or in the notes, used r²SCAN's step from the supercell's highest filled level to the valence-band top. None was repeated with the hybrid's own step, which is used here. That step is calculated in our DFT code, and is taken to be the same in VASP."}, "notes": ["Charges from +1 to −1 were calculated, in a supercell of 48 atoms whose images lie 10.4 Å apart. There, at one mean-value k-point, away from Γ, VASP relaxed nine defect structures with PBEsol, and then, with r²SCAN, the best at each charge that the defect held. A relaxation stops, often at its first step in the second functional, once it is predicted to gain under 4 meV more in the first or 8 meV in the second, and that gain is counted. One that runs out of steps may have up to 50 meV left. The size correction (after Kumagai and Oba) uses a static permittivity of 10.1 to 11.2 by axis. Of two sites it is on the one that is lowest at a charge of −1, by 0.08 eV in PBEsol. Its other charges were started only there, and on another site its levels may differ.", "Only the nearest neighbours are listed, so longer bonds may be left out.", "The remaining notes are on the crystal's structure and ground state.", "r²SCAN puts Cu's and Ag's filled d levels too high, so such a compound's gap is typically 0.6 to 1.1 eV too narrow, and can close."], "caution": "Some of these results are doubtful; see the notes after them.", "structure": {"cell": {"a": 7.996, "b": 8.022, "c": 6.658, "beta": 126.3}, "sites": [["Cu", "4b", 0, 0.2357, 0], ["Cd", "2a", 0.4883, 0, 0.4791], ["Si", "2a", 0.9994, 0, 0.4806], ["Se", "2a", 0.6423, 0, 0.2172], ["Se", "4b", 0.1274, 0.2235, 0.7484], ["S", "2a", 0.0897, 0, 0.2321]], "relaxed_in": "r²SCAN", "starting_structure": "a calculated one from the Open Quantum Materials Database"}, "values": {"host_band_gap_eV": 1.67, "stable_charges": [0, -1], "further_charges_may_be_stable": true, "transition_levels": [{"charges": "0/-1", "above_valence_band_eV": 0.33, "below_conduction_band_eV": 1.35}]}, "ground_state": {"method": "r²SCAN", "program": "our DFT code", "energy_above_hull_meV_per_atom": 7, "magnetic_order": "none"}, "notes_on_the_results": {"notes": ["VASP then ran HSE06 on three of the defect's structures and on the perfect cell, with the atoms held. Those are the states that were stable in r²SCAN or might become so, and the hybrid hasn't tested any other charge. The valence-band top is the perfect cell's highest level, moved by HSE06's own step from its k-point to the true top, and the gap of 1.7 eV is HSE06's by our DFT code. The step from the perfect cell's highest filled level to the valence-band top is 0.26 eV, by two HSE06 runs in our DFT code on r²SCAN's structures: the perfect supercell at its one k-point, and the crystal's own cell on a k-mesh. Having only one k-point shifts that level, usually downwards through the exact exchange, and counting the step from it cancels that error.", "As the Fermi level rises through the gap, the defect's charge goes from 0 to −1. (0/−1) lies 0.33 eV above the valence-band top and 1.35 eV below the conduction-band bottom. No positive state was found to be stable in the gap (but no starting structure put a second hole into the first one's distortion).", "Counting from the valence-band top, the study from r²SCAN's energies, in the same gap, has (0/−1) at 0.43 eV. That study's energy at a charge of 0 isn't plain r²SCAN's, whose self-interaction tends to spread a carrier. The trapped hole's energy is taken from its orbital, as calculated in the same structure without that carrier.", "At a charge of −1, it has 1 Si at 1.68 Å, 2 Cu at 1.98 Å and 1 Cd at 2.23 Å, where Se had 1 Si at 2.30 Å, 2 Cu at 2.42 Å and 1 Cd at 2.65 Å, and lies 0.3 Å off the site. At a charge of 0, with one unpaired electron and 69% of the atoms' spin on two Cu and one N, it has 1 Si at 1.70 Å, 2 Cu at 1.93 Å and 1 Cd at 2.29 Å, where Se had 1 Si at 2.30 Å, 2 Cu at 2.42 Å and 1 Cd at 2.65 Å, and lies 0.3 Å off the site, and 2 Cu atoms have moved 0.8 Å towards the defect's site.", "With self-interaction taken out, the study in r²SCAN traps a hole 0.43 eV from the valence-band top, at a charge of 0. Methods can differ by half an eV or more on such a carrier, even on one structure.", "At a charge of +1 at least one starting structure didn't settle, or rearranged the whole cell, and is left out."]}, "run_times": {"this_property": ["Our DFT code, r²SCAN single point (8 atoms, 60 k-points): 9 s on 4 vCPUs (AMD EPYC).", "Our DFT code, HSE06 single point with band energies (8 atoms, 100 k-points, bands at 2 k-points): 2.0 min on 16 vCPUs (Intel Xeon).", "Our DFT code, r²SCAN single point with band energies (8 atoms, 5×5×5 k-mesh, bands at 4 k-points): 28 s on 4 vCPUs (Intel Xeon).", "Our DFT code, r²SCAN DFPT Γ-point phonons, permittivity and Born charges with their ground state (8 atoms, 128 k-points, 432-point k-mesh for the density and further k-points of its own for the field's response): 2.2 min on 16 vCPUs (AMD EPYC).", "pydefect, finite-size charge corrections, 12 runs: 1 to 4 s each on 4 vCPUs, summing to 35 s.", "Our DFT code, HSE06 single point of the perfect supercell for the step to the valence-band top (48 atoms, 1 k-point): 41 s on 16 vCPUs (Intel Xeon).", "Our DFT code, HSE06 single point with band edges for the step to the valence-band top (8 atoms, 125 k-points): 22 s on 16 vCPUs (Intel Xeon).", "Its runs, timed or not, include those on the perfect crystal, and the semilocal search for the defect's structures."]}}